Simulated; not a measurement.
{"formula": "Mn3Ta2O8", "space_group": "I4_1/a", "property": "the gap and the moments in a hybrid functional", "method": {"name": "a hybrid functional, starting from the crystal as relaxed in r²SCAN+U (U = 1.7 eV on Mn)", "program": "dft", "settings": {"hybrid": "r2SCAN0"}, "run_in": "r²SCAN0", "as_run": ["The DFT code calculated the crystal as relaxed in r²SCAN+U, with no atom moved and in its magnetic order, in r²SCAN0, which has 25% exact exchange at every range, with the rest of exchange and correlation from r²SCAN."], "in_general": "Bands and any moments are made self-consistent in the hybrid from the ground state's magnetic order, with atoms held and without spin–orbit coupling. The less a crystal screens, the more exact exchange it needs. In our tests against 125 nonmagnetic solids' measured gaps, HSE06 was mostly nearer where PBE0 gave under 5 eV, which averaged 0.5 too wide. PBE0 was nearer above. Beyond 6.5 eV both fell short. The DFT code gives the levels and the moments, and our own scripts find the band edges among them."}, "notes": ["The DFT code calculated the crystal as relaxed in r²SCAN+U, with no atom moved and in its magnetic order, in r²SCAN0, which has 25% exact exchange at every range, with the rest of exchange and correlation from r²SCAN."], "structure": {"origin_choice": 2, "cell": {"a": 11.274, "c": 9.83}, "sites": [["Mn", "4a", 0, 0.25, 0.125], ["Mn", "4b", 0, 0.25, 0.625], ["Mn", "16f", 0.1156, 0.0443, 0.4065], ["Ta", "16f", 0.0762, 0.0549, 0.8705], ["O", "16f", 0.0374, 0.3968, 0.0194], ["O", "16f", 0.0504, 0.3785, 0.466], ["O", "16f", 0.062, 0.4472, 0.7534], ["O", "16f", 0.1777, 0.4609, 0.2454]], "relaxed_in": "r²SCAN+U (U = 1.7 eV on Mn)", "starting_structure": "a measured one from the Crystallography Open Database"}, "values": {"band_gap_by_r²SCAN0_in_eV": 5.02}, "notes_on_the_results": {"notes": ["Band gap (r²SCAN0): 5.02 eV, indirect, from the zone-boundary point k = (0.5, 0.5, 0.5) to Γ. The least direct gap is 5.05 eV, at Γ. r²SCAN+U's own gap is 2.91 eV, and its least direct gap is 2.93 eV. Here k is in the reciprocal axes of the conventional cell.", "Moments in r²SCAN0: Mn1 4.03 (3.96 before), Mn2 4.35 (4.30 before), Mn3 4.12 (4.07 before) μB, with a net moment of 0.00 μB per formula unit."]}, "run_times": {"this_calculation": ["r²SCAN0 single point with band energies (52 atoms, 16 k-points, bands at 2 k-points, spin-polarised): 5.2 min on 32 vCPUs (AMD EPYC)."]}}